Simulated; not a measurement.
{"formula": "Fe4Pt5Al", "space_group": "P4/mmm", "property": "relaxed structure and formation energy", "method": {"name": "r²SCAN", "program": "our DFT code", "known_error": "On magnetic metals in our tests, it missed measured formation enthalpies by 0.08 eV per atom and volumes by 2% on average. Its competing phases and elements may have used any of our builds. Put on one zero, their energies agreed within 0.13 meV per atom in nine of ten, but about one magnetic run in fifty ended in another state."}, "notes": ["A learned potential took the relaxation's first steps, and DFT finished it. No distortion of lower symmetry was looked for, except any that an order of spins or orbitals brings, so the crystal may be unstable against one.", "The values with spin–orbit coupling rest on a further run, with no atom moved and the spins started along c. All the others leave it out. In our tests on six compounds, our DFT code and VASP differed by 0.01 eV per atom on average in the coupling's effect on the formation energy.", "The hull is built from a list of measured and predicted phases of these elements, in the same method. Most of those were relaxed by a learned potential and then loosely by DFT, which in a few left the potential's cell as it was.", "In our tests the cohesive energies of 22 transition metals missed by 0.4 eV per atom on average, and a compound carries its elements' errors in proportion.", "The states at the Fermi level are averaged over about 0.1 eV.", "A label such as Fe1 counts that element's sites, in the structure's order.", "The formation energy is relative to ferromagnetic bcc Fe, fcc Pt and fcc Al.", "Our list of phases has no other structure of this formula, so none was compared.", "r²SCAN puts the magnetic metals Cr, Fe and Co too low in energy beside many of their compounds, so one that has been made can seem unstable, most of all where that element is among its competing phases. In our tests, the formation energies of CoSb, Co₂P, Zr₂Co, HfCo₂, FeGe, FeSi and Cr₃Si lay about 0.1 to 0.2 eV per atom above measured ones, but those of Pt's alloys with Cr or Fe (CrPt₃, FePt, FePt₃ and Fe₃Pt) lay about as far below.", "r²SCAN can give a metal moments that are too large, or that the real one lacks, and can choose the wrong order."], "caution": "Some of these results are doubtful; see the notes after them.", "structure": {"cell": {"a": 2.764, "c": 18.318}, "sites": [["Fe", "2g", 0, 0, 0.1004], ["Fe", "2g", 0, 0, 0.3007], ["Pt", "1c", 0.5, 0.5, 0], ["Pt", "2h", 0.5, 0.5, 0.201], ["Pt", "2h", 0.5, 0.5, 0.4056], ["Al", "1b", 0, 0, 0.5]], "relaxed_in": "r²SCAN", "before_relaxation": {"source": "a calculated one from the Alexandria database", "space_group": "P4/mmm", "cell": {"a": 2.776, "c": 18.419}, "sites": [["Fe", "2g", 0, 0, 0.1005], ["Fe", "2g", 0, 0, 0.3008], ["Pt", "1c", 0.5, 0.5, 0], ["Pt", "2h", 0.5, 0.5, 0.2015], ["Pt", "2h", 0.5, 0.5, 0.4047], ["Al", "1b", 0, 0, 0.5]]}}, "values": {"formation_energy_eV_per_atom": -0.484, "energy_above_hull_meV_per_atom": 11, "cohesive_energy_eV_per_atom": 5.55, "band_gap_eV": 0.0, "states_at_fermi_level_per_eV_per_atom": 0.5, "unenhanced_sommerfeld_coefficient_mJ_per_K2_per_mol_of_atoms": 1.17, "density_g_per_cm3": 14.55, "volume_Å3_per_atom": 13.99, "magnetic_order": "ferromagnetic", "kind_of_order_is_decided_in_this_method": false, "net_moment_μB_per_formula_unit": 14.35, "formation_energy_with_spin_orbit_eV_per_atom": -0.465, "band_gap_with_spin_orbit_eV": 0.0, "states_at_fermi_level_with_spin_orbit_per_eV_per_atom": 0.5, "dimensions_of_bonding": 3, "is_polar": false, "nearest_neighbours_Å": {"Pt–Al": 2.61, "Fe–Pt": 2.68}, "neighbours": {"Fe1": "8 Pt (4 at 2.68 and 4 at 2.69 Å) and 4 Fe at 2.76 Å [cuboctahedron]", "Fe2": "8 Pt (4 at 2.68 and 4 at 2.74 Å) and 4 Fe at 2.76 Å [cuboctahedron]", "Pt1": "8 Fe at 2.68 Å and 4 Pt at 2.76 Å [cuboctahedron]", "Pt2": "8 Fe (4 at 2.68 and 4 at 2.69 Å) and 4 Pt at 2.76 Å [cuboctahedron]", "Pt3": "4 Al at 2.61 Å, 4 Fe at 2.74 Å and 4 Pt at 2.76 Å [cuboctahedron]", "Al": "8 Pt at 2.61 Å and 4 Al at 2.76 Å [cuboctahedron]"}, "shortest_distances_of_other_pairs_Å": {"Fe–Al": 3.65}, "lowest_mixture_of_other_formulas": [{"formula": "FePt", "space_group": "P4/mmm", "share_of_atoms": 0.8, "formation_energy_eV_per_atom": -0.341, "structure_is_from": "the Materials Project"}, {"formula": "PtAl", "space_group": "P2_13", "share_of_atoms": 0.2, "formation_energy_eV_per_atom": -1.11, "structure_is_from": "the Materials Project"}], "energy_above_that_mixture_meV_per_atom": 11}, "notes_on_the_results": {"notes": ["Another state ties with parallel spins, which are shown by convention.", "The relaxed crystal is itself among the listed phases, one from Alexandria.", "The magnetic order is undecided, since the lowest states are too close to rank with confidence."]}, "run_times": {"relaxation_and_ground_state": ["The learned potential PET-OMat, first guess at the structure, which DFT may not use (10 atoms): 10 s on 4 vCPUs (AMD EPYC).", "Our DFT code, r²SCAN single point, 11 runs (10 atoms): from 13 s (392 k-points, light settings) to 31 s (392 k-points, spin-polarised, light settings) on 4 vCPUs (AMD EPYC), summing to 4.2 min.", "Our DFT code, r²SCAN single point, 19 runs (spin-polarised): from 8 s (20 atoms, 200 k-points, light settings) to 60 s (40 atoms, 128 k-points, light settings) on 16 vCPUs (AMD EPYC), summing to 6.8 min.", "Our DFT code, r²SCAN relaxation, 4 runs (spin-polarised): from 14 s (10 atoms, 256 k-points, 5 steps) to 38 s (20 atoms, 338 k-points, 4 steps) on 16 vCPUs (AMD EPYC), summing to 86 s.", "Our DFT code, r²SCAN single point, 4 runs (20 atoms, spin-polarised, light settings): from 32 s (196 k-points) to 78 s (200 k-points) on 16 vCPUs (AMD EPYC), summing to 3.2 min.", "Our DFT code, r²SCAN relaxation (20 atoms, 169 k-points, spin-polarised, 7 steps): 1.7 min on 16 vCPUs (AMD EPYC).", "Our DFT code, r²SCAN single point with band energies (10 atoms, 676 k-points, bands at 181 k-points, spin-polarised): 23 s on 16 vCPUs (AMD EPYC).", "Our DFT code, r²SCAN single point with density of states (10 atoms, 162 k-points, 1,296-point k-mesh for the density of states, spin-polarised): 19 s on 16 vCPUs (AMD EPYC).", "Our DFT code, r²SCAN+SOC single point with density of states (10 atoms, 162 k-points, 1,296-point k-mesh for the density of states): 31 s on 16 vCPUs (AMD EPYC).", "Together these used 4.1 vCPU-hours."]}}